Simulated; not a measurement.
{"formula": "SmMo6S8", "space_group": "R-3", "property": "electric field gradients and quadrupole couplings", "method": {"name": "r²SCAN", "program": "our DFT code", "known_error": "In our tests on 74 crystals, 83 quadrupole couplings of various elements lay typically 10% from the measured ones, and within 25% four times in five, though small ones can be far off."}, "notes": ["The gradients are for atoms at rest. Vzz is the tensor's principal value of largest size. A coupling is the size of eQVzz/h, for the isotope's tabulated quadrupole moment Q (Stone, IAEA, INDC(NDS)-0833, 2021). A site's number counts its element's sites in the structure's order.", "In our tests on five metals of lanthanides with 4f in the core, each relaxed in both codes, our DFT code's and VASP's gradients at atoms other than the lanthanide and Pt differed by up to a quarter, and small ones and their asymmetries by more.", "Any hyperfine field from the 4f moments of Sm is left out.", "The remaining notes are on the crystal's structure and ground state.", "Sm is calculated as trivalent, with its 4f electrons held in the core, so their moment and levels are left out. Its PAW file is pslibrary's, regenerated with an added f projector that was set by agreement with VASP."], "caution": "Some of these results are doubtful; see the notes after them.", "values": {"sites": {"Sm": {"Vzz_1e21_V_per_m2": null}, "Mo": {"Vzz_1e21_V_per_m2": 3.37, "asymmetry": 0.98, "isotope": "95Mo", "quadrupole_coupling_size_MHz": 1.79, "highest_NQR_line_MHz": 0.475}, "S1": {"Vzz_1e21_V_per_m2": 0.84, "asymmetry": 0.0, "Vzz_axis": "along c", "isotope": "33S", "quadrupole_coupling_size_MHz": 1.42, "highest_NQR_line_MHz": 0.708}, "S2": {"Vzz_1e21_V_per_m2": -3.59, "asymmetry": 0.38, "Vzz_axis": "at 57° to its shortest bond (to Mo)", "isotope": "33S", "quadrupole_coupling_size_MHz": 6.03, "highest_NQR_line_MHz": 3.09}}}, "structure": {"cell": {"a": 9.147, "c": 11.426}, "sites": [["Sm", "3a", 0, 0, 0], ["Mo", "18f", 0.0168, 0.1749, 0.4033], ["S", "6c", 0, 0, 0.2412], ["S", "18f", 0.0001, 0.6232, 0.7492]], "relaxed_in": "r²SCAN", "starting_structure": "a calculated one from the Materials Project"}, "ground_state": {"method": "r²SCAN", "program": "our DFT code", "energy_above_hull_meV_per_atom": 0, "magnetic_order_without_4f_moments": "none"}, "notes_on_the_results": {"notes": ["In 10²¹ V/m², Vzz comes out as −17.2 (asymmetry 0.00) at Sm. That isn't given as a value, since the 4f electrons are frozen as a round shell, which leaves out their own gradient.", "By Löwdin's projections, S1's p orbital along the axis of Vzz holds 1.49 electrons, and the two across it 1.53 each on average; S2's p orbital along the axis of Vzz holds 1.58 electrons, and the two across it 1.50 each on average. These counts move charge from anions to cations, so they compare only between sites with like neighbours, and to about 0.03 electron. In our tests an imbalance of under 0.2 electron followed the gradient poorly.", "At Mo, a coarser mesh of k-points may change the gradient by up to a quarter, or by 0.04 × 10²¹ V/m² where it is small.", "Where the asymmetry is near 1, Vzz's sign and axis say little.", "The remaining notes are on the crystal's structure and ground state.", "The ground state's Fermi level lies about 0.2 eV below a gap of about 1.0 eV, with 1 hole between them for every 15 atoms."]}, "run_times": {"this_property": ["Our DFT code, r²SCAN single point with electric field gradients, 2 runs (15 atoms): 8 s (432 k-points) and 14 s (686 k-points) on 16 vCPUs (AMD EPYC).", "Our DFT code, r²SCAN single point (15 atoms, 432 k-points): 14 s on 16 vCPUs (AMD EPYC).", "Together these used 9.6 vCPU-minutes."]}}